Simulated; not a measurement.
{"formula": "CaYNi4Sn2", "space_group": "P-6m2", "property": "Bader charges", "method": {"name": "r²SCAN, with Bader's analysis of the density", "program": "our DFT code", "known_error": "In our tests on over 100 crystals, our DFT code's and VASP's mean charges of an element differed by 0.01 e in the median, and by about 0.3 e at most, in perchlorates, where our DFT code's match a calculation with all the electrons."}, "notes": ["A Bader charge is not an oxidation state: in a salt it's usually smaller, and in an alloy it also counts how the atoms share the space.", "Our own script averages the atoms' charges, and gives any maximum of the density on a bond between two like atoms of a non-metal or metalloid to those atoms.", "Electrons between the atoms, as in an electride, count as an atom's unless the density has a maximum there.", "The values leave out spin–orbit coupling."], "structure": {"cell": {"a": 4.314, "c": 9.216}, "sites": [["Ca", "1a", 0, 0, 0], ["Y", "1d", "1/3", "2/3", 0.5], ["Ni", "2g", 0, 0, 0.3181], ["Ni", "2h", "1/3", "2/3", 0.2071], ["Sn", "2i", "2/3", "1/3", 0.2515]], "relaxed_in": "r²SCAN", "starting_structure": "a calculated one from the Open Quantum Materials Database"}, "values": {"mean_charges_e": {"Ca": 1.39, "Y": 1.7, "Ni": -0.67, "Sn": -0.2}, "mean_basin_volumes_Å3": {"Ca": 14.2, "Y": 15.5, "Ni": 17.6, "Sn": 24.1}}, "ground_state": {"method": "r²SCAN", "program": "our DFT code", "energy_above_hull_meV_per_atom": 68, "magnetic_order": "none"}, "run_times": {"this_property": ["Our DFT code, r²SCAN single point with Bader charges (8 atoms, 864 k-points): 31 s on 4 vCPUs (AMD EPYC)."]}}